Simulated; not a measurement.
{"formula": "Sr4Sn3O10", "space_group": "I4/mmm", "property": "Seebeck coefficient against doping and temperature", "of": {"carriers": "electrons"}, "method": {"name": "Boltzmann equation at a constant relaxation time, on HSE06's bands with spin–orbit coupling, as our own script fitted them to its levels and r²SCAN's", "program": "The DFT code and BoltzTraP2 26.3.1"}, "notes": ["BoltzTraP2 interpolated the bands from 50 k-points that symmetry leaves distinct, and misses further points near the edges by about 12 meV.", "Each mass is that of one parabolic band with as many electrons and the same conductivity or Seebeck coefficient.", "The values without an axis are for grains of all orientations side by side.", "While one sign of carrier conducts, the coefficient depends on how the relaxation time changes with energy, and not on its length. The second set of values has scattering in proportion to the density of states, which in doped crystals missed measurements by more, nearly always falling short, and sometimes had the wrong sign.", "The highest power factor is sought among the dopings of 10¹⁷ to 10²¹ per cm³ that give the coefficient the carriers' own sign, and leave the Fermi level within 0.5 eV of the gap.", "Doping only moves the Fermi level in the static crystal's bands, which is crude at 10²¹ per cm³. Phonon drag and polarons are left out, and whether the crystal can be so doped or so heated isn't calculated.", "The remaining notes are on the crystal's structure and ground state.", "The gap in r²SCAN is typically 20 to 30% too narrow, by our tests."], "caution": "Some of these results are doubtful; see the notes after them.", "structure": {"cell": {"a": 4.063, "c": 28.78}, "sites": [["Sr", "4e", 0, 0, 0.2963], ["Sr", "4e", 0, 0, 0.4304], ["Sn", "2a", 0, 0, 0], ["Sn", "4e", 0, 0, 0.1416], ["O", "4c", 0, 0.5, 0], ["O", "4e", 0, 0, 0.0706], ["O", "4e", 0, 0, 0.2126], ["O", "8g", 0, 0.5, 0.14]], "relaxed_in": "r²SCAN", "starting_structure": "a calculated one from the Open Quantum Materials Database"}, "values": {"seebeck_coefficient_microvolt_per_K": null}, "ground_state": {"method": "r²SCAN", "program": "dft", "energy_above_hull_meV_per_atom": 20, "magnetic_order": "none"}, "notes_on_the_results": {"notes": ["The interpolation misses further points near the edges by about 12 meV, which is more than our check allows. So the figures are only a guide, and aren't counted as this crystal's values.", "The bands are r²SCAN's, corrected by a fit to HSE06's own levels at 36 k-points. Near the edges the fit misses a point that is left out of it by about 6 meV, on average.", "The bands have a gap of 3.62 eV, against a gap of 2.71 eV in r²SCAN with spin–orbit coupling.", "Within 0.3 eV of their bottom, the conduction bands have minima at Γ (one valley).", "A null Seebeck coefficient at one doping is where the Fermi level would lie over 0.5 eV beyond the gap, which wasn't calculated."], "on_the_method": {"known_error": "In our only tests with gaps over 1 eV in r²SCAN, on three oxides and TiCoSb, whose gaps reach 2.2 eV, it fell short of all 14 measured coefficients, typically by a third."}}, "run_times": {"this_property": ["r²SCAN+SOC single point with band energies, 4 runs (17 atoms, 49 k-points): from 11 s (bands at 7 k-points) to 29 s (bands at 53 k-points) on 16 vCPUs (AMD EPYC), summing to 69 s.", "Gaussian-process model of a hybrid's correction to the bands, 3 runs: 1 to 2 s each on 4 vCPUs (AMD EPYC), summing to 5 s.", "HSE06+SOC single point with band energies, 3 runs (17 atoms, 25 k-points, light settings): from 2.4 min to 2.6 min (both of those: bands at 9 k-points) on 16 vCPUs (AMD EPYC), summing to 7.5 min.", "BoltzTraP2, band interpolation and Boltzmann transport (17 atoms, 16 bands, 50 irreducible k-points): 7 s on 4 vCPUs (AMD EPYC).", "BoltzTraP2, band interpolation and search for valleys (17 atoms, 16 bands, 50 irreducible k-points): 4 s on 4 vCPUs (AMD EPYC).", "Together these used 2.3 vCPU-hours."]}}